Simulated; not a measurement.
{"formula": "Li8PtO6", "space_group": "R-3", "property": "band gap", "method": {"name": "HSE06, without phonons or spin–orbit coupling, but for the values that name the coupling", "program": "dft", "known_error": "We have no test on such crystals, and in our tests on nine compounds of Pd, Pt or Ir without moments, none an oxide, fluoride or chloride, HSE06 missed the measured gap by 0.3 eV on average, either way."}, "notes": ["If this gap lies between the filled and the empty d levels of Pt, excitations within that shell can absorb light far below it.", "The change that spin–orbit coupling makes to the gap is from HSE06 made self-consistent with it.", "Coordinates of k are in the reciprocal axes of the conventional cell."], "structure": {"cell": {"a": 5.391, "c": 14.95}, "sites": [["Li", "6c", 0, 0, 0.3424], ["Li", "18f", 0.0172, 0.3158, 0.2158], ["Pt", "3a", 0, 0, 0], ["O", "18f", 0.0122, 0.3168, 0.0803]], "relaxed_in": "r²SCAN", "starting_structure": "a calculated one from the Materials Project"}, "values": {"band_gap_eV": 4.02, "gap_type": "direct", "valence_top_at": "zone-boundary point k = (0, 0.5, 1)", "conduction_bottom_at": "zone-boundary point k = (0, 0.5, 1)", "least_direct_gap_eV": 4.02, "band_gap_with_spin_orbit_eV": 4.01, "least_direct_gap_with_spin_orbit_eV": 4.01}, "ground_state": {"method": "r²SCAN", "program": "dft", "energy_above_hull_meV_per_atom": 0, "band_gap_eV": 2.67, "band_gap_with_spin_orbit_eV": 2.64, "magnetic_order": "none"}, "run_times": {"this_property": ["HSE06 single point with band energies, 2 runs (15 atoms): 6 s (3×3×3 k-mesh, bands at 1 k-point) and 14 s (81 k-points, bands at 3 k-points) on 16 vCPUs (AMD EPYC).", "HSE06+SOC single point with band energies (15 atoms, 3×3×3 k-mesh, bands at 1 k-point): 46 s on 16 vCPUs (AMD EPYC).", "Together these used 18 vCPU-minutes."]}}